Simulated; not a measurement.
{"formula": "Mn3Fe5", "space_group": "Cmmm", "property": "Bader charges", "method": {"name": "r²SCAN, with Bader's analysis of the density", "program": "our DFT code", "known_error": "In our tests on over 100 crystals, our DFT code's and VASP's mean charges of an element differed by 0.01 e in the median, and by about 0.3 e at most, in perchlorates, where our DFT code's match a calculation with all the electrons."}, "notes": ["A Bader charge is not an oxidation state: in a salt it's usually smaller, and in an alloy it also counts how the atoms share the space.", "Our own script averages the atoms' charges, and gives any maximum of the density on a bond between two like atoms of a non-metal or metalloid to those atoms.", "Electrons between the atoms, as in an electride, count as an atom's unless the density has a maximum there.", "The remaining notes are on the crystal's structure and ground state.", "r²SCAN puts the magnetic metals Cr, Fe and Co too low in energy beside many of their compounds, so one that has been made can seem unstable, most of all where that element is among its competing phases.", "r²SCAN can give a metal moments that are too large, or that the real one lacks, and can choose the wrong order.", "r²SCAN's large moments on Mn made several metals' volumes over 5% too large in our tests."], "caution": "The crystal's structure or ground state is in some doubt; see the notes after the results.", "values": {"mean_charges_e": {"Mn": 0.18, "Fe": -0.11}, "mean_basin_volumes_Å3": {"Mn": 12.1, "Fe": 12.5}}, "structure": {"cell": {"a": 7.966, "b": 8.199, "c": 3.022}, "sites": [["Mn", "2a", 0, 0, 0], ["Mn", "4h", 0.2468, 0, 0.5], ["Fe", "2b", 0.5, 0, 0], ["Fe", "4e", 0.25, 0.25, 0], ["Fe", "4j", 0, 0.2588, 0.5]], "relaxed_in": "r²SCAN", "starting_structure": "a calculated one from the Alexandria database"}, "ground_state": {"method": "r²SCAN", "program": "our DFT code", "energy_above_hull_meV_per_atom": 83, "magnetic_order": "ferrimagnetic"}, "notes_on_the_results": {"notes": ["The remaining notes are on the crystal's structure and ground state.", "The crystal's relaxation moved far from the starting structure."]}, "run_times": {"this_property": ["Our DFT code, r²SCAN single point with Bader charges (8 atoms, 900 k-points, spin-polarised): 31 s on 16 vCPUs (AMD EPYC)."]}}